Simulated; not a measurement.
{"formula": "P4ON6", "space_group": "Pnnm", "property": "point defect", "of": {"defect": "O on N's site", "site": ["N", "8h", 0.1754, 0.8795, 0.2986]}, "method": {"name": "r²SCAN supercell at one k-point, searched from several starting structures in PBEsol, relaxed in VASP, given its energies by single points in our DFT code, corrected for its size, and set against HSE06's band edges", "program": "VASP 6.6.1 for the supercells' structures, with our DFT code for their energies, our DFT code for the band edges and the permittivity, and pydefect 0.10.1 for the correction", "known_error": "This sort of defect wasn't checked systematically, but donors' levels deeper than 0.1 eV were 0.4 eV from measured ones on average, and anion vacancies' 0.6 eV; formation energies were 0.5 eV off for Schottky and Frenkel pairs, nearly all in halides, and a like calculation of neutral oxygen vacancies was 0.8 eV off. All those tests but the oxygen vacancies' had VASP's energies for the supercells, and not our DFT code's. The cells weren't relaxed again in our DFT code, which would usually change the energies only slightly."}, "notes": ["The remaining notes are on the crystal's structure and ground state.", "The gap in r²SCAN is typically 20 to 30% too narrow, by our tests."], "caution": "Some of these results are doubtful; see the notes after them.", "structure": {"cell": {"a": 6.115, "b": 6.859, "c": 6.839}, "sites": [["P", "4e", 0, 0, 0.1859], ["P", "4g", 0.2057, 0.36, 0], ["O", "2c", 0, 0.5, 0], ["N", "4g", 0.1021, 0.137, 0], ["N", "8h", 0.1754, 0.8795, 0.2986]], "relaxed_in": "r²SCAN", "starting_structure": "a calculated one from the Materials Project"}, "values": {"host_band_gap_eV": 6.02, "stable_charges": [1, -1], "transition_levels": [{"charges": "+1/-1", "above_valence_band_eV": 3.34, "below_conduction_band_eV": 2.67}], "formation_energy_with_fermi_level_at_valence_band_top_eV": {"+1": -1.75, "0": 2.19, "-1": 4.94}, "formation_energy_with_fermi_level_in_mid_gap_eV": 1.26, "growth_for_these_energies": {"chemical_potentials_from_elements_at_0_K_eV": {"O": -3.17, "N": -0.68}, "in_equilibrium_with": ["elemental P", "solid PON from the Materials Project"]}}, "ground_state": {"method": "r²SCAN", "program": "our DFT code", "energy_above_hull_meV_per_atom": 0, "magnetic_order": "none"}, "notes_on_the_results": {"notes": ["Charges from +1 to −1 were calculated, in a supercell of 88 atoms whose images lie 11.5 Å apart. There, at one mean-value k-point, away from Γ, VASP relaxed 14 defect structures with PBEsol, and then, with r²SCAN, the best at each charge that the defect held. A relaxation stops, often at its first step in the second functional, once it is predicted to gain under 4 meV more in the first or 8 meV in the second, and that gain is counted. One that runs out of steps may have up to 50 meV left. The size correction (after Kumagai and Oba) uses a static permittivity of 6.0 to 7.6 by axis. Of two sites it is on the one that is lowest at a charge of +1, by 1.08 eV in PBEsol. Its other charges were started only there, and on another site its levels may differ.", "Aligned by the mean electrostatic potential, HSE06's valence-band top lies 0.65 eV below r²SCAN's, and its conduction-band bottom 0.26 eV above r²SCAN's, whose gap is 5.11 eV with the supercell's settings. Unless it is said below, a deep level stays put while those edges move, so its depth changes by that edge's shift.", "The formation energies and levels are from single points in our DFT code with r²SCAN, at the same k-point, on the structures that VASP relaxed: the perfect cell's and the defect's at charges of +1, 0 and −1. The elements' energies are our DFT code's too, as the chemical potentials are. The structures, the spins and the orbitals that decide which states count are VASP's. So are r²SCAN's own gap and band edges above.", "The level (+1/−1) takes more than one electron at once (negative U), and there the charge 0 lies 0.60 eV higher.", "At a charge of +1, it has 2 P at 1.61 Å, where N had 2 P at 1.56 Å. At a charge of −1, it has 1 P at 1.46 Å, where N had 2 P at 1.56 Å (of which 1 P is now 2.63 Å away), and lies 1.1 Å off the site, and one O atom has moved 0.8 Å away from the defect's site.", "By these energies the crystal can't form from N₂ and O₂ at 1000 K and 1 bar (−1.03 eV for N and −1.10 eV for O), so the growth that needs the least of those gases is taken, whether or not it is the best.", "With the Fermi level less than 1.75 eV above the valence-band top, or less than 1.08 eV below the conduction-band bottom, its energy is below zero, so it would form until it had pushed the Fermi level back.", "Only the nearest neighbours are listed, so longer bonds may be left out. HSE06 often makes so wide a gap too narrow, by a few tenths of an eV or, in the widest, by over 2 eV, so levels may lie further from one edge or both than is given, and one just inside the true gap may be missed. The edges' error also passes into the formation energies of charged states, and of those with a shallow or localised carrier."]}, "run_times": {"this_property": ["Our DFT code, r²SCAN single point, 5 runs: from 8 s (22 atoms, 36 k-points) to 47 s (88 atoms, 1 k-point, spin-polarised) on 4 vCPUs, summing to 2.1 min.", "Our DFT code, HSE06 single point with band energies (22 atoms, 3×3×3 k-mesh, bands at 7 k-points): 84 s on 16 vCPUs (AMD EPYC).", "Our DFT code, r²SCAN single point with band energies (22 atoms, 90 k-points, bands at 4 k-points): 13 s on 4 vCPUs (AMD EPYC).", "Our DFT code, r²SCAN DFPT Γ-point phonons, permittivity and Born charges with their ground state (22 atoms, 36 k-points, further k-points of its own for the field's response): 30 s on 16 vCPUs (AMD EPYC).", "pydefect, finite-size charge corrections, 12 runs: 2 s each on 4 vCPUs (AMD EPYC), summing to 24 s.", "Its runs, timed or not, include those on the perfect crystal, and any on an element, but not those behind its hull of competing phases."]}}